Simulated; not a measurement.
{"formula": "TlPCl3", "space_group": "P-1", "property": "refractive index and optical absorption", "method": {"name": "r²SCAN+rVV10 by independent particles, moved to HSE06's gap, without excitons, local fields, phonons or spin–orbit coupling", "program": "dft", "known_error": "In our tests on 54 crystals with direct gaps over 1.2 eV, it missed the refractive index measured below the gap by 3% on average, while Abbe numbers were about a quarter too high, and absorption near the edge was often only half the measured."}, "notes": ["Local fields would lower the index and the absorption most for light polarised perpendicular to its layers. In our tests on four layered semiconductors, that index less the one within the layers was 0.2 to 0.6 too high, so a large birefringence may be half the real one, and a small one many times too small or of the wrong sign. If p, d or f levels of Tl form a band edge, spin–orbit coupling mixes them, which can shrink the spread between polarisations.", "The onsets share the error of HSE06's gap. In our tests on 150 semiconductors to which it gave 1 to 4 eV, HSE06 missed the measured gap by 0.3 eV on average, and was up to about 1 eV too narrow in ionic ones.", "In our tests on five halides of Tl or Pb, HSE06's gap with the coupling was 0.4 to 1.0 eV narrower than the measured one.", "Coordinates of k are in the reciprocal axes of the conventional cell.", "The remaining notes are on the crystal's structure and ground state.", "Without spin–orbit coupling, the gap in r²SCAN+rVV10 of a halide of Tl or Pb is typically about 10% too narrow."], "structure": {"cell": {"a": 5.09, "b": 5.594, "c": 11.1, "alpha": 85.04, "beta": 87.77, "gamma": 89.38}, "sites": [["Tl", "2i", 0.2401, 0.2315, 0.1246], ["P", "2i", 0.276, 0.5191, 0.4984], ["Cl", "2i", 0.2479, 0.7463, 0.0169], ["Cl", "2i", 0.258, 0.7979, 0.6087], ["Cl", "2i", 0.2793, 0.6941, 0.3277]], "relaxed_in": "r²SCAN+rVV10", "starting_structure": "a calculated one from the Alexandria database"}, "values": {"refractive_index_at_long_wavelengths": 2.1, "electronic_permittivity": 4.46, "refractive_index_at_589_nm": 3.08, "refractive_index_at_589_nm_by_polarisation": {"nearly perpendicular to the ac plane": 1.95, "at 3° from c": 2.02, "at 3° from a": 5.26}, "birefringence_at_long_wavelengths": 0.559, "birefringence_at_589_nm": 3.308, "abbe_number": null, "onset_of_direct_absorption_at_1_per_μm_eV": 2.07, "onset_above_band_gap_eV": 0.03, "onset_of_direct_absorption_at_10_per_μm_eV": 2.1, "direct_absorption_at_589_nm_per_μm": 11, "efficiency_of_an_ideal_solar_cell_0.5_μm_thick_by_direct_absorption_percent": 20.9}, "ground_state": {"method": "r²SCAN+rVV10", "program": "dft", "energy_above_hull_meV_per_atom": 83, "magnetic_order": "none"}, "notes_on_the_results": {"notes": ["Every transition is moved up by 0.58 eV, which makes the least direct gap 2.07 eV, as in HSE06. The band gap in HSE06 is 2.04 eV, and without phonons nothing is absorbed between the two.", "The transition across r²SCAN+rVV10's least direct gap, at the zone-boundary point k = (0.5, 0.5, 0), is allowed: its Kane energy 2|p|²/m is 5.42 eV, as a mean over polarisations.", "Some polarisation reaches 1 per μm at 2.07 eV, and at 3.62 eV all of them do, a spread of 1.55 eV. The first polarisation lies at 4° from a and the last at 35° from b, 90° apart.", "Up to 9 eV, the mean ε₂, smoothed by 0.1 eV, has peaks of 6.5 at 2.2 eV, 1.2 at 4.2 eV and 6.0 at 6.7 eV.", "Light of 589 nm lies above the direct gap, so the index there is the real part of a complex one, which we haven't tested and which can change fast with the wavelength. The mean index doesn't rise from 656 nm to 486, where it is 2.48 and 1.92, so it has no Abbe number.", "The mean indices, the absorption, its onsets and the efficiency are from n and k averaged over the three principal polarisations, whose permittivities are the eigenvalues of the complex tensor. The electronic permittivity is the mean of those eigenvalues in the static limit, and so needn't be the mean index squared. At 589 nm the three polarisations have indices of 1.95, 2.02 and 5.26, and coefficients 4πk/λ of 0.01, under 0.01 and 34 per μm. The onsets that are given for single polarisations are for linear ones, which needn't be these. Where the polarisations differ much, a real film or powder can be far from their mean, depending on its grains' size and orientation.", "Sunlight (AM1.5G) offers 13.6 mA/cm² above the band gap of 2.04 eV, of which a film 500 nm thick on a mirror, with no reflection at its front, absorbs 13.0. With only the radiative loss of a perfect absorber with that gap, a film's efficiency would be 20.9%."]}, "run_times": {"this_property": ["HSE06 single point with band energies (10 atoms, 60 k-points, bands at 5 k-points): 37 s on 32 vCPUs (Intel Xeon).", "r²SCAN+rVV10 single point with independent-particle optics (10 atoms, 60 k-points, 30-point k-mesh for the optics, 94 bands, k·p interpolation between the k-points): 1.7 min on 4 vCPUs (Intel Xeon).", "r²SCAN+rVV10 single point with independent-particle optics (10 atoms, 60 k-points, 1 k-point for the optics, 17 empty bands): 59 s on 4 vCPUs (Intel Xeon).", "Together these used 30 vCPU-minutes."]}}